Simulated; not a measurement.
{"formula": "Y3PdAl3Sn2", "space_group": "P-62m", "property": "electric field gradients and quadrupole couplings", "method": {"name": "r²SCAN", "program": "our DFT code", "known_error": "In our tests on 74 crystals, 83 quadrupole couplings of various elements lay typically 10% from the measured ones, and within 25% four times in five, though small ones can be far off."}, "notes": ["The gradients are for atoms at rest. Vzz is the tensor's principal value of largest size. A coupling is the size of eQVzz/h, for the isotope's tabulated quadrupole moment Q (Stone, IAEA, INDC(NDS)-0833, 2021).", "Spin–orbit coupling is left out, which can move the gradients at and beside Sn. In our tests it moved some heavy elements' by next to nothing, and Bi's in Bi₂Se₃ by over half.", "The gradient at Pd is what is left of large parts that cancel. In our repeats of gradients over 0.3 × 10²¹ V/m² that passed our other checks, our DFT code's and VASP's sizes differed by over a quarter at 3 of 36 sites of Pd and 12 of 55 of Pt."], "caution": "Some of these results are doubtful; see the notes after them.", "values": {"sites": {"Y": {"Vzz_1e21_V_per_m2": -1.15, "asymmetry": 0.79}, "Pd": {"Vzz_1e21_V_per_m2": -1.22, "asymmetry": 0.0, "isotope": "105Pd", "quadrupole_coupling_size_MHz": 19.5, "highest_NQR_line_MHz": 5.84}, "Al": {"Vzz_1e21_V_per_m2": -1.67, "asymmetry": 0.36, "Vzz_axis": "along c", "isotope": "27Al", "quadrupole_coupling_size_MHz": 5.92, "highest_NQR_line_MHz": 1.74}, "Sn": {"Vzz_1e21_V_per_m2": -15.7, "asymmetry": 0.0}}}, "structure": {"cell": {"a": 7.23, "c": 4.371}, "sites": [["Y", "3f", 0.4001, 0, 0], ["Pd", "1a", 0, 0, 0], ["Al", "3g", 0.7782, 0, 0.5], ["Sn", "2d", "1/3", "2/3", 0.5]], "relaxed_in": "r²SCAN", "starting_structure": "a calculated one from the Alexandria database"}, "ground_state": {"method": "r²SCAN", "program": "our DFT code", "energy_above_hull_meV_per_atom": 31, "magnetic_order": "none"}, "notes_on_the_results": {"notes": ["By Löwdin's projections, Al's p orbital along the axis of Vzz holds 0.90 electrons, and the two across it 0.71 each on average. These counts move charge from anions to cations, so they compare only between sites with like neighbours, and to about 0.03 electron. In our tests an imbalance of under 0.2 electron followed the gradient poorly.", "At Y, Pd and Sn, a coarser mesh of k-points may change the gradient by up to a quarter, or by 0.04 × 10²¹ V/m² where it is small."]}, "run_times": {"this_property": ["Our DFT code, r²SCAN single point with electric field gradients (9 atoms, 2,736 k-points): 15 s on 16 vCPUs (AMD EPYC).", "Our DFT code, r²SCAN single point with electric field gradients (9 atoms, 1,215 k-points): 30 s on 4 vCPUs (AMD EPYC).", "Our DFT code, r²SCAN single point (9 atoms, 539 k-points): 22 s on 4 vCPUs (AMD EPYC).", "Together these used 7.5 vCPU-minutes."]}}